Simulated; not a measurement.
{"film": "amorphous In–Ga–Zn oxide (In:Ga:Zn = 1:1:4)", "defect": "one added H", "method": "Plane-wave PAW DFT in VASP 6.6.1, with the potentials In_d, Ga_d_GW, Zn, O and H, at 450 eV, in a periodic amorphous cell of about 72 metal atoms, made self-consistent at the one k-point (¼, ¼, ¼). Each run begins with a rough one in PBEsol, which in a charged cell gives a BRMIX warning, as it starts from neutral atoms. Every run is a single point at a structure that r²SCAN relaxed in our DFT code, in a cell that a learned potential had quenched. A defect's structure is a minimum from a search about one site. It needn't be the lowest there, nor its charge the stable one. The cell has one defect for about 100 O, and a uniform background cancels any charge. Its O are matched to the perfect film's by the least movement, which also names any vacant site, and a distance from the defect is from the nearest of that site and its H. r²SCAN and LAK are meta-GGAs, and HSE06 is a screened hybrid. A quadrupole coupling, as NMR sees it, is C_Q = eQV_zz/h, where V_zz is the largest principal value in size of the electric field gradient at the nucleus, with the atoms at rest and no spin. η is that tensor's asymmetry, from 0 to 1, and near 1 the sign of C_Q means little. Q is 2.85783 for ²H, −25.58 for ¹⁷O, 772 for ¹¹⁵In, 107 for ⁷¹Ga and 122 for ⁶⁷Zn, in mb (Pyykkö, Mol. Phys. 116, 1328, 2018), the last good to 8%. The cores are frozen, so their polarisation is left out. The atoms described are any H, any hydroxyl's O, the nearest metal to any H on metal and, where electrons are trapped, the nearby metal or pair of metals whose spheres gain most s electrons in r²SCAN. Beside an H, those must also match the metals that hold the electrons in our DFT code. If that leaves no O or no metal, the most changed one is added, which is that within 4 Å whose 1s level the defect moves most, up or down. In, Ga and Zn count as bonded to O within 2.65, 2.35 and 2.5 Å, and to H within 2.45, 2.2 and 2.25, and H to O within 1.3.", "film's_making": "The film is modelled by 6 cubic, periodic and stoichiometric cells of 156 atoms, with no surface and no hydrogen of their own. A learned potential cooled each from a melt, at 10 K/ps from 1,900 to 700 K, at no pressure. 2 more of this film's cells were dropped for beginning to crystallise. r²SCAN relaxed the cells to zero pressure, though a cube keeps a shear stress of about 1 GPa, and aged them: it put a vacancy (neutral, and +2) or a proton at each O, or a hydride beside each metal atom, relaxed, undid that and relaxed again, and kept any form that was over 0.04 eV lower with no O–O or metal–metal bond. A wider search can still find lower ones. A sputtered or ALD film isn't made so, and its structure may differ.", "known_errors": "Against PySCF's r²SCAN with all electrons in 11 small molecules, the gradients at In, Ga and Zn were on average 10 to 12% too small with the usual potentials, and 2 to 4% with semicore ones, which free the next s and p shells. With either they were about 4% too small at O, and 3% too large at H. In four cells of amorphous InGaZnO₄, semicore potentials raised In's by 10%, Ga's by 9% and Zn's by 4%. No value here is corrected for that. In five defects' cells with the usual potentials, a cutoff of 600 eV or four k-points moved an element's in r²SCAN by under 1% on average. No larger cell was tried, and no second code has repeated a film.", "lab_check": "Against seven measured couplings of Zn, Ga and O in crystalline oxides and hydroxides, r²SCAN's median miss was 20%, which misses our bar of 15%, LAK's 20% and HSE06's 18%. r²SCAN's were 20 to 26% too small at three Ga, 43% at the one Zn, and up to 17% too large at three O. With semicore potentials, which we tried afterwards, its median miss was 18%. We found none at In or H, or in a film.", "series": "Quadrupole couplings: added H atoms in amorphous In–Ga–Zn oxide (In:Ga:Zn = 1:1:4)", "cell": {"name": "cell 2, site 110, from a search of the whole cell", "atoms_with_no_defect": "In12 Ga12 Zn48 O84", "side_Å": 12.43, "film's_density_g/cm³": 5.7}, "charge": "−1", "hydrogen_is": "a hydroxyl", "atoms_within_4_Å_of_the_defect_or_described_below,_by_their_numbers_in_this_cell,_xyz_in_Å": "H 156: 0.00 0.00 0.00; O 83: -0.20 0.82 -0.54; O 101: 0.51 -1.37 0.63; Zn 27: 2.23 -0.30 0.67; Zn 41: -2.24 0.88 -0.64; Zn 63: -0.36 0.12 -2.50; Zn 68: 0.51 2.53 0.33; O 131: -2.46 -1.14 -0.62; Ga 21: 0.09 -2.86 -0.32; O 110: 2.09 1.71 1.12; Zn 60: 0.49 -1.23 2.63; O 102: -2.45 1.71 1.16; O 118: -0.02 0.65 3.15; Ga 19: -2.43 -1.89 1.05; Ga 14: -1.79 0.87 2.61; O 151: -1.97 -0.98 2.53; O 86: -1.50 1.67 -2.67; O 149: 3.30 -0.88 -0.74; O 81: -0.81 -2.82 -1.91; O 75: 1.46 0.15 -3.22; O 116: 2.40 -0.63 2.61; Zn 38: 2.57 -1.24 -2.41; Zn 66: 1.83 1.29 3.03; O 104: -1.36 -3.48 0.89; Zn 36: 0.04 2.98 -2.69; Zn 26: 2.18 1.90 -3.69", "about_this_form": ["Unlike most, this form came from a search of the whole cell, and its H lies within 3.5 Å of the site.", "In r²SCAN this form's highest filled level lies over the conduction edge or within 0.3 eV of it, so in a larger cell the band may take its electrons.", "Its H is bonded as at charge +1, and metals nearby trap the two further electrons. Except in Ga-rich films with no In, such forms nearly always lie over their site's form at +1 in HSE06, even with the Fermi level at the conduction edge.", "The film doesn't go back once this defect is undone, so its changes include a lasting rearrangement."], "nuclei": [{"nucleus": "²H of atom 156", "is": "a hydroxyl's H", "neighbours_(and_how_many_O_each_metal_has)": "nearest O at 1.002 and 1.59 Å; its O has Zn at 2.04 Å (5 O), Zn at 2.04 Å (4 O), Zn at 2.09 Å (4 O)", "C_Q_MHz": {"r²SCAN": 0.185, "LAK": 0.182, "HSE06": 0.185}, "η": {"r²SCAN": 0.06, "LAK": 0.06, "HSE06": 0.06}}, {"nucleus": "¹⁷O of atom 83", "is": "a hydroxyl's O", "neighbours_(and_how_many_O_each_metal_has)": "Zn at 2.04 Å (5 O), Zn at 2.04 Å (4 O), Zn at 2.09 Å (4 O); H at 1.002 Å", "from_the_defect_Å": 1.0, "in_the_perfect_film": "Zn at 1.91 Å (4 O), Zn at 1.92 Å (4 O), Zn at 1.94 Å (4 O)", "moved_from_there_Å": 2.03, "in_the_perfect_film_in_r²SCAN": {"C_Q_MHz": -3.88, "η": 0.68}, "C_Q_MHz": {"r²SCAN": 3.78, "LAK": -3.91, "HSE06": 3.86}, "η": {"r²SCAN": 0.92, "LAK": 0.96, "HSE06": 0.92}}, {"nucleus": "⁶⁷Zn of atom 36", "is": "a metal with a share of the trapped electrons", "neighbours": "O at 2.01, 2.02 and 2.03 Å; nearest metal Zn at 2.59 Å", "from_the_defect_Å": 4.01, "in_the_perfect_film": "O at 1.94, 2.01, 2.04 and 2.06 Å; nearest metal Zn at 2.92 Å", "moved_from_there_Å": 0.27, "s_electrons_gained_in_r²SCAN": 0.08, "in_the_perfect_film_in_r²SCAN": {"C_Q_MHz": 12.6, "η": 0.86}, "C_Q_MHz": {"r²SCAN": 13.5, "LAK": -13.2, "HSE06": -13.5}, "η": {"r²SCAN": 0.99, "LAK": 0.98, "HSE06": 0.93}}, {"nucleus": "⁶⁷Zn of atom 26", "is": "a metal with a share of the trapped electrons", "neighbours": "O at 1.95, 2.00 and 2.09 Å; nearest metal Zn at 2.59 Å", "from_the_defect_Å": 4.69, "in_the_perfect_film": "O at 1.91, 1.94, 1.97 and 2.03 Å; nearest metal Zn at 2.63 Å", "moved_from_there_Å": 0.49, "s_electrons_gained_in_r²SCAN": 0.07, "in_the_perfect_film_in_r²SCAN": {"C_Q_MHz": -21.4, "η": 0.21}, "C_Q_MHz": {"r²SCAN": 19.8, "LAK": 20.7, "HSE06": 21.0}, "η": {"r²SCAN": 0.86, "LAK": 0.74, "HSE06": 0.73}}], "other_atoms_within_4_Å": {"columns": "the atom (and its neighbours), its distance from the defect in Å, C_Q in MHz in the perfect film in r²SCAN, the same here in r²SCAN, LAK and HSE06, and η here in r²SCAN", "rows": ["O 101 (GaZn2) 1.59 -4.30 -4.22 -3.99 -4.40 0.56", "Zn 27 (4 O) 2.35 21.1 -26.1 -26.4 -27.4 0.67", "Zn 41 (5 O, was 4 O) 2.49 16.2 17.7 18.0 17.8 0.86", "Zn 63 (4 O) 2.53 -17.9 26.3 27.0 26.6 0.67", "Zn 68 (4 O) 2.60 24.6 -16.3 -16.6 -16.9 0.38", "O 131 (Ga2Zn) 2.78 4.89 5.36 5.10 5.49 0.36", "Ga 21 (4 O) 2.88 -23.5 26.8 26.9 27.9 0.61", "O 110 (Zn4) 2.92 2.67 -1.86 -1.72 -1.95 0.51", "Zn 60 (5 O, was 4 O) 2.94 -22.0 -15.2 -15.5 -15.8 0.34", "O 102 (InGaZn, was InGaZn2) 3.20 1.67 4.65 4.36 4.85 0.51", "O 118 (GaZn3) 3.22 -1.75 -1.81 -1.69 -1.91 0.78", "Ga 19 (4 O) 3.26 -17.9 -19.9 -20.0 -20.8 0.60", "Ga 14 (4 O) 3.28 -11.4 21.9 21.9 22.9 0.67", "O 151 (Ga2Zn2, was Ga2Zn) 3.35 4.64 4.55 4.30 4.70 0.57", "O 86 (InZn3) 3.49 -2.70 1.96 1.79 2.05 0.83", "O 149 (Zn3) 3.49 4.63 5.02 4.56 5.24 0.49", "O 81 (Ga2Zn2) 3.50 3.96 -2.86 -2.75 -2.98 0.25", "O 75 (Zn4) 3.53 3.03 -1.87 1.78 1.93 0.98", "O 116 (Zn4) 3.61 -1.69 -1.60 -1.46 -1.69 0.31", "Zn 38 (4 O) 3.73 34.2 31.8 32.4 32.6 0.82", "Zn 66 (4 O) 3.76 -20.2 -20.4 -20.7 -21.5 0.79", "O 104 (Ga2Zn2) 3.85 -2.24 2.26 2.19 2.33 0.90"]}, "run_times": ["r²SCAN ground state, with core levels and field gradients, in VASP, 2 runs (156 to 157 atoms): 633 to 663 s each on 16 vCPUs (AMD EPYC).", "LAK ground state, with core levels and field gradients, in VASP (157 atoms): 574 s on 16 vCPUs (Intel Xeon).", "HSE06 ground state, with core levels and field gradients, in VASP (157 atoms): 3,036 s on 16 vCPUs (AMD EPYC)."]}